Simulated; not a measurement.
{"formula": "AuIn2", "space_group": "Fm-3m", "property": "plasma frequency and Fermi velocity", "method": {"name": "r²SCAN", "program": "The DFT code and BoltzTraP2 26.3.1", "known_error": "In our tests on 28 metals, its plasma frequencies missed the measured ones by 13% in the median and were mostly too high, most of all in the magnets Fe and FeSn, at 1.7 and 2.6 times the measured."}, "notes": ["BoltzTraP2 interpolated the bands from 256 irreducible k-points. The sums over the Fermi surface are at 300 K, without spin–orbit coupling. The plasma frequency is Drude's, unscreened. All electrons are taken to have one mean free path λ, which isn't calculated. Correlations that make electrons heavier are left out."], "structure": {"cell": {"a": 6.571}, "sites": [["Au", "4a", 0, 0, 0], ["In", "8c", 0.25, 0.25, 0.25]], "relaxed_in": "r²SCAN", "starting_structure": "a measured one from the Crystallography Open Database"}, "values": {"plasma_frequency_eV": 7.64, "rms_fermi_velocity_1e5_m_per_s": 12.7, "resistivity_times_mean_free_path_1e-16_ohm_m2": 11.1}, "ground_state": {"method": "r²SCAN", "program": "dft", "energy_above_hull_meV_per_atom": 0, "magnetic_order": "none"}, "run_times": {"this_property": ["r²SCAN single point with band energies, 5 runs (3 atoms, 9×9×9 k-mesh): from 4 s (bands at 45 k-points) to 7 s (bands at 320 k-points) on 4 vCPUs (AMD EPYC), summing to 29 s.", "BoltzTraP2, band interpolation and Boltzmann transport, 3 runs (3 atoms, 4 bands): from 6 s (104 irreducible k-points) to 11 s (256 irreducible k-points) on 4 vCPUs (AMD EPYC), summing to 24 s.", "Together these used 3.5 vCPU-minutes."]}}